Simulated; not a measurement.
{"formula": "Ba2Mg5Zn3", "space_group": "Ibam", "property": "relaxed structure and formation energy", "method": {"name": "r²SCAN", "program": "dft", "known_error": "On alloys and other crystals with few anions or none in our tests, it missed measured formation enthalpies by 0.05 eV per atom and volumes by 1.5% on average. Its competing phases and elements may have used any of our builds. Put on one zero, their energies agreed within 0.13 meV per atom in nine of ten, but about one magnetic run in fifty ended in another state."}, "notes": ["A learned potential took the relaxation's first steps, and DFT finished it. No distortion of lower symmetry was looked for, except any that an order of spins or orbitals brings, so the crystal may be unstable against one.", "The hull is built from a list of measured and predicted phases of these elements, in the same method. Most of those were relaxed by a learned potential and then loosely by DFT, which in a few left the potential's cell as it was.", "The states at the Fermi level are averaged over about 0.1 eV.", "A label such as Mg1 counts that element's sites, in the structure's order.", "The formation energy is relative to bcc Ba, hcp Mg and hcp Zn.", "Our list of phases has no other structure of this formula, so none was compared."], "values": {"formation_energy_eV_per_atom": -0.091, "energy_above_hull_meV_per_atom": 59, "cohesive_energy_eV_per_atom": 1.8, "band_gap_eV": 0.0, "states_at_fermi_level_per_eV_per_atom": 0.58, "unenhanced_sommerfeld_coefficient_mJ_per_K2_per_mol_of_atoms": 1.36, "density_g_per_cm3": 3.57, "volume_Å3_per_atom": 27.59, "magnetic_order": "none", "dimensions_of_bonding": 3, "is_polar": false, "nearest_neighbours_Å": {"Mg–Zn": 2.72, "Ba–Zn": 3.5}, "neighbours": {"Ba": "6 Zn at 3.50 to 4.01 Å and 11 Mg at 3.68 to 4.07 Å", "Mg1": "4 Zn at 2.83 Å, 4 Mg (2 at 3.14 and 2 at 3.46 Å) and 4 Ba at 3.89 Å [distorted cuboctahedron]", "Mg2": "2 Zn at 2.78 Å (113° apart), 5 Mg (2 at 3.12, 1 at 3.14 and 2 at 3.46 Å) and 4 Ba (2 at 3.73 and 2 at 3.85 Å)", "Mg3": "3 Zn (1 at 2.72 and 2 at 2.81 Å), 2 Mg at 3.12 Å and 5 Ba at 3.68 to 4.07 Å", "Zn1": "4 Mg at 2.81 Å, 2 Zn at 3.46 Å and 4 Ba at 3.50 Å", "Zn2": "5 Mg (1 at 2.72, 2 at 2.78 and 2 at 2.83 Å) and 4 Ba (1 at 3.67, 2 at 3.75 and 1 at 4.01 Å)"}, "lowest_mixture_of_other_formulas": [{"formula": "BaMg2", "space_group": "P6_3/mmc", "share_of_atoms": 0.369, "formation_energy_eV_per_atom": -0.097, "structure_is_from": "the Materials Project"}, {"formula": "BaMg9Zn2", "space_group": "I4_1/amd", "share_of_atoms": 0.339, "formation_energy_eV_per_atom": -0.113, "structure_is_from": "Alexandria"}, {"formula": "BaZn5", "space_group": "Cmcm", "share_of_atoms": 0.292, "formation_energy_eV_per_atom": -0.26, "structure_is_from": "the Materials Project"}], "energy_above_that_mixture_meV_per_atom": 59}, "structure": {"cell": {"a": 10.966, "b": 14.557, "c": 6.913}, "sites": [["Ba", "8j", 0.226, 0.3788, 0], ["Mg", "4a", 0, 0, 0.25], ["Mg", "8g", 0, 0.2154, 0.25], ["Mg", "8j", 0.1115, 0.6274, 0], ["Zn", "4b", 0.5, 0, 0.25], ["Zn", "8j", 0.1417, 0.1106, 0]], "relaxed_in": "r²SCAN", "before_relaxation": {"source": "a calculated one from the Alexandria database", "space_group": "Ibam", "cell": {"a": 11.344, "b": 14.605, "c": 6.743}, "sites": [["Ba", "8j", 0.2265, 0.3767, 0], ["Mg", "4a", 0, 0, 0.25], ["Mg", "8g", 0, 0.2122, 0.25], ["Mg", "8j", 0.1064, 0.6303, 0], ["Zn", "4b", 0.5, 0, 0.25], ["Zn", "8j", 0.15, 0.1083, 0]]}}, "notes_on_the_results": {"notes": ["No lower state came from starting with parallel spins. The first, coarse run had moments, which died in the relaxation."]}, "run_times": {"relaxation_and_ground_state": ["The learned potential PET-MAD, first guess at the structure, which DFT may not use (20 atoms): 12 s on 4 vCPUs (AMD EPYC).", "r²SCAN single point, 2 runs (20 atoms): 18 s (72 k-points, light settings) and 60 s (24 k-points, spin-polarised) on 4 vCPUs (Intel Xeon).", "r²SCAN single point, 3 runs (20 atoms): from 24 s (72 k-points, spin-polarised, light settings) to 30 s (192 k-points) on 16 vCPUs (Intel Xeon), summing to 84 s.", "r²SCAN relaxation (20 atoms, 80 k-points, spin-polarised, 6 steps): 71 s on 16 vCPUs (Intel Xeon).", "r²SCAN single point with band energies (20 atoms, 96 k-points, bands at 76 k-points): 38 s on 16 vCPUs (Intel Xeon).", "Together these used 57 vCPU-minutes."]}}